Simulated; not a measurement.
{"material": "amorphous ZrO₂", "defect": "interstitial Ru", "method": "These results are calculated by density functional theory, in the hybrid HSE06 unless a key names another functional. The film is modelled by 6 periodic cells, with no surface, which were chosen from 12 for a low energy and a wide gap. First the learned potential PET-MAD-S 1.6 quenched them from the melt at about 70 K/ps, with springs to keep hot anions from pairing. r²SCAN then aged each by keeping whichever of over 100 local disturbances lowered it, and r²SCAN+rVV10 relaxed it to zero stress. Plain r²SCAN then relaxed its atoms once more. Each site is a random hollow of a cell. The film only relaxes about the defect, and isn't melted or annealed with it, so an impurity that was there during growth may be bonded otherwise. The search can move the defect by a bond or more, and to another place at each charge. Our plane-wave PAW DFT code relaxed each charge at fixed volume and spin, first in r²SCAN (500 eV) from distorted starts and from the neighbouring charges' structures, and then in HSE06 (450 eV) from the best of those, at Γ. Spin–orbit coupling and zero-point motion are left out. Charged cells have Kumagai and Oba's correction, and vertical levels that of Gake et al., both in our own code, with the film's dielectric constants from perturbation theory in r²SCAN, at Γ in one to three of its cells.", "known_error": "In our tests, mostly on vacancies, H and main-group guests in oxides and nitrides, a site's thermodynamic level in HSE06 moved by 0.05 eV in VASP at the same structures (root mean square), by 0.2 in a cell four times as large, and by 0.2 with 60% more starts, which moved a mean of six sites by 0.1. Most hardly moved, and a few by 1 eV or more. Those starts moved HSE06's vertical levels by 0.4 eV, and formation energies in both HSE06 and r²SCAN by 0.2, apart from two sites in Si₃N₄. Where we compared them, HSE06's gaps of such cells lay from about 1.5 eV under measured ones (SiO₂ and AlN) to about 1 over (Nb₂O₅), so whether a level near an edge is in a real film's gap isn't settled.", "check_against_measurements": "In HSE06, eleven vertical levels in amorphous oxides were 0.9 eV from measured absorption, photoemission and detrapping energies (root mean square), which misses our bar of 0.6, though an absorption also has the attraction that these leave out. The error in a change was 1.2 eV, against 2.1 for predicting none. HSE06's thermodynamic levels in two silicate glasses failed against redox potentials in melts: under 80% of pairs were in order, and changes were worse than predicting none. A melt compensates each charge and these cells don't, and the errors follow the defect's charge, by about 1 eV for each unit.", "definitions": "A level is the Fermi level at which two relaxed charges are equal in energy, whatever barrier lies between them. A vertical level keeps the atoms of its first charge, and has no attraction between electron and hole. Each method's edges are its own highest filled and lowest empty levels of the same cell with nothing added. They can be tail states, and they and the film's own traps can lie on the miscoordinated atoms that a fast quench leaves. U is the level at which a charge gains an electron less that at which it loses one. It is given only at sites where every carrier is on or beside the defect, and the spin on the Ru changes in both steps with no bond between anions made or broken, so its mean needn't be the difference of the mean levels. A carrier counts as spread if under about half of it lies in a sphere of 15 atoms' volume. So small a cell can't hold a shallow, hydrogen-like state. A state with no unpaired electron is spin-restricted. Each method has its own state of each charge, which is the lowest that it found, except that one with a spread carrier has to be 0.7 eV lower to count, and one with a carrier trapped elsewhere 0.5 eV. Charges that weren't tried can be lower, as the film itself can trap further carriers. A bond is any contact within 0.45 Å of the covalent radii's sum that no third atom bridges at over 80°. Formation energies have the Fermi level at the method's own valence edge, and exchange atoms with hcp Ru. They leave out what the glass itself gained, where undoing the defect shows a gain. If the Ru held all the change, its formal valence would be the charge. An atom's spin or share is that in its Voronoi cell.", "charges_tried": ["+4", "+3", "+2", "+1", "0"], "charges_left_out_as_too_large_for_the_cell": ["+6", "+5"], "site": "1 of 6", "place_angstrom": [0.46, 5.43, 9.25], "the_host_cells_atoms_by_number_of_bonds_in_r2scan": {"O": {"2": 1, "3": 48, "4": 23}, "Zr": {"5": 1, "6": 12, "7": 23}}, "structure_before_relaxing_made_from_the_r2scan_host": {"lattice_angstrom": [[10.781, -0.243, 0.271], [-0.239, 11.402, 0.036], [0.272, 0.034, 10.858]], "positions_angstrom": {"O1": [11.08, 0.84, 10.55], "O2": [0.97, 1.37, 7.25], "O3": [10.12, 6.13, 8.56], "O4": [5.57, 4.63, 1.1], "O5": [1.54, 9.35, 1.35], "O6": [9.0, 8.12, 9.72], "O7": [5.75, 11.24, 7.45], "O8": [2.54, 5.81, 5.42], "O9": [9.94, 6.13, 0.72], "O10": [10.01, 3.56, 1.99], "O11": [0.52, 10.02, 9.43], "O12": [8.1, 4.27, 5.64], "O13": [11.04, 8.69, 3.85], "O14": [5.45, 4.95, 3.89], "O15": [10.36, 9.97, 7.36], "O16": [4.99, 7.62, 0.93], "O17": [-0.52, 7.84, 6.15], "O18": [5.62, 1.86, 1.36], "O19": [8.41, 4.07, 10.84], "O20": [6.07, 11.73, 3.92], "O21": [2.15, 5.17, 8.2], "O22": [10.06, 2.67, 4.63], "O23": [7.68, 6.67, 6.72], "O24": [0.89, 3.88, 10.21], "O25": [4.41, 1.62, 6.08], "O26": [2.54, 5.73, 0.32], "O27": [3.29, 10.88, 4.7], "O28": [9.12, -0.2, 4.6], "O29": [1.23, 0.35, 2.14], "O30": [2.76, -0.11, 10.47], "O31": [3.28, 3.02, 0.6], "O32": [5.83, 7.79, 3.59], "O33": [5.27, 1.02, 9.83], "O34": [-0.43, 5.56, 4.37], "O35": [0.93, 6.89, 2.11], "O36": [8.14, 5.87, 2.97], "O37": [4.39, 6.22, 8.71], "O38": [1.71, 8.08, 8.19], "O39": [9.53, 9.22, 1.45], "O40": [6.79, 6.54, 9.44], "O41": [3.18, 8.34, 5.77], "O42": [7.19, 1.91, 5.92], "O43": [7.02, 2.24, 8.62], "O44": [8.09, 4.61, 8.17], "O45": [1.83, 4.36, 2.76], "O46": [7.95, 9.43, 6.35], "O47": [5.34, 3.95, 9.29], "O48": [3.11, 2.7, 8.68], "O49": [8.62, 0.52, 7.54], "O50": [9.14, 12.41, 2.06], "O51": [3.34, 8.42, 10.37], "O52": [5.46, 3.86, 6.73], "O53": [7.6, 7.27, 0.99], "O54": [1.35, 13.51, 4.16], "O55": [4.26, 8.84, 8.1], "O56": [7.71, 1.47, 0.09], "O57": [8.6, 8.17, 4.15], "O58": [2.2, 3.26, 6.22], "O59": [4.01, -0.4, 2.04], "O60": [6.9, -1.09, 1.78], "O61": [2.76, 11.06, 7.49], "O62": [4.19, 2.66, 3.62], "O63": [8.66, 10.75, 9.94], "O64": [9.89, 2.33, 8.91], "O65": [3.8, 6.16, 2.57], "O66": [6.35, 9.64, 9.93], "O67": [5.17, 6.74, 6.21], "O68": [7.3, 2.79, 3.3], "O69": [0.91, -0.24, 4.74], "O70": [3.38, 8.62, 3.16], "O71": [10.54, 3.9, 6.92], "O72": [5.75, 9.67, 5.21], "Zr73": [6.19, 6.28, 2.16], "Zr74": [4.95, 2.17, 7.93], "Zr75": [7.76, 9.18, 0.33], "Zr76": [7.16, 0.15, 9.12], "Zr77": [3.02, 6.83, 7.28], "Zr78": [8.75, 6.02, 10.06], "Zr79": [9.77, 7.43, 2.54], "Zr80": [0.27, 10.77, 0.55], "Zr81": [10.62, 0.96, 3.77], "Zr82": [2.57, 9.82, 9.11], "Zr83": [2.13, -1.22, 3.24], "Zr84": [5.73, 3.05, 4.8], "Zr85": [5.13, 9.99, 3.16], "Zr86": [10.4, 0.12, 8.64], "Zr87": [6.22, 5.5, 7.68], "Zr88": [3.86, 4.08, 2.33], "Zr89": [1.07, 3.33, 8.03], "Zr90": [9.64, 2.4, 0.26], "Zr91": [5.27, 7.92, 9.79], "Zr92": [7.38, -0.11, 5.74], "Zr93": [3.96, 6.89, 4.46], "Zr94": [7.01, 7.96, 5.35], "Zr95": [8.51, 2.8, 7.26], "Zr96": [2.76, 7.63, 1.37], "Zr97": [10.51, 8.19, 8.39], "Zr98": [3.4, 4.5, 9.7], "Zr99": [1.14, 4.1, 4.72], "Zr100": [0.68, 5.1, 1.08], "Zr101": [4.07, 1.07, 11.47], "Zr102": [4.12, 10.05, 6.43], "Zr103": [8.82, 4.11, 3.72], "Zr104": [6.63, 3.13, 10.69], "Zr105": [2.4, 1.22, 5.74], "Zr106": [7.3, 1.0, 2.21], "Zr107": [9.49, 5.68, 6.56], "Zr108": [9.9, 9.42, 5.4], "Ru109": [0.46, 5.43, 9.25]}}, "gap_in_hse06_ev": 5.28, "gap_in_r2scan_ev": 4.11, "levels": [{"charges": "+4/+3", "above_valence_edge_in_hse06_ev": 1.68, "below_conduction_edge_in_hse06_ev": 3.6, "above_valence_edge_in_r2scan_ev": 1.14}, {"charges": "+3/+2", "above_valence_edge_in_hse06_ev": 2.16, "below_conduction_edge_in_hse06_ev": 3.12, "above_valence_edge_in_r2scan_ev": 1.41}, {"charges": "+2/+1", "above_valence_edge_in_hse06_ev": 3.58, "below_conduction_edge_in_hse06_ev": 1.7, "above_valence_edge_in_r2scan_ev": 2.77}, {"charges": "+1/0", "above_valence_edge_in_hse06_ev": 3.93, "below_conduction_edge_in_hse06_ev": 1.35, "above_valence_edge_in_r2scan_ev": 3.06}], "vertical_levels": [{"from_charge": "+4", "to_charge": "+3", "above_valence_edge_in_hse06_ev": 2.89, "below_conduction_edge_in_hse06_ev": 2.39}, {"from_charge": "+3", "to_charge": "+4", "above_valence_edge_in_hse06_ev": 0.43, "below_conduction_edge_in_hse06_ev": 4.85}, {"from_charge": "+3", "to_charge": "+2", "above_valence_edge_in_hse06_ev": 3.12, "below_conduction_edge_in_hse06_ev": 2.16}, {"from_charge": "+2", "to_charge": "+3", "above_valence_edge_in_hse06_ev": 1.17, "below_conduction_edge_in_hse06_ev": 4.11}, {"from_charge": "+2", "to_charge": "+1", "above_valence_edge_in_hse06_ev": 5.01, "below_conduction_edge_in_hse06_ev": 0.27}, {"from_charge": "+1", "to_charge": "+2", "above_valence_edge_in_hse06_ev": 2.03, "below_conduction_edge_in_hse06_ev": 3.25}, {"from_charge": "0", "to_charge": "+1", "above_valence_edge_in_hse06_ev": 2.48, "below_conduction_edge_in_hse06_ev": 2.8}], "u_by_charge_in_hse06_ev": {"+3": 0.47, "+2": 1.43, "+1": 0.34}, "states_in_hse06": [{"charge": "+4", "unpaired_electrons": 2, "carriers": "on or beside the defect", "lowest_of_the_charges_tried_at_fermi_levels": "below 1.68 eV", "formation_energy_in_r2scan_ev": -4.45, "correction_included_in_hse06_ev": 2.21, "bonds_of_the_added_Ru": "O at 1.81, O at 1.98, O at 2.02, O at 2.04, O at 2.08, O at 2.09 Å", "atoms_with_most_spin": [{"atom": "Ru109", "spin": 1.35}, {"atom": "O9", "spin": 0.43, "from_the_added_atom_angstrom": 1.8, "bonds": "Ru at 1.81, Zr at 2.23, Zr at 2.72 Å"}, {"atom": "O21", "spin": 0.1, "from_the_added_atom_angstrom": 2.0, "bonds": "Ru at 1.98, Zr at 2.17, Zr at 2.24, Zr at 2.25 Å"}], "other_minima": [{"uncorrected_energy_over_this_in_hse06_ev": 0.08, "unpaired_electrons": 2}], "unpaired_electrons_tried_in_either_method": [0, 2, 4], "starts": {"HSE06": 2, "r²SCAN": 18}, "largest_force_ev_per_angstrom": 0.034, "relaxed_positions_of_atoms_that_moved_over_0.15_angstrom": {"O4": [5.72, 4.78, 1.06], "O5": [1.33, 9.26, 1.29], "O6": [8.85, 8.11, 9.55], "O8": [2.69, 5.8, 5.4], "O9": [10.33, 6.42, 0.12], "O10": [10.23, 3.58, 1.94], "O14": [5.56, 5.13, 3.76], "O16": [5.73, 7.86, 0.78], "O18": [5.44, 2.17, 1.41], "O24": [0.87, 4.1, 10.11], "O25": [4.21, 1.11, 6.45], "O26": [2.27, 5.91, -0.05], "O31": [3.08, 3.32, 0.67], "O34": [-0.3, 5.49, 4.46], "O35": [0.81, 6.58, 2.04], "O36": [8.34, 5.88, 2.99], "O38": [1.63, 7.8, 8.47], "O39": [9.38, 9.27, 1.48], "O45": [2.18, 4.22, 2.99], "O51": [3.53, 8.44, 10.55], "O53": [8.05, 7.11, 0.98], "O58": [2.25, 3.13, 6.32], "O60": [6.81, -0.97, 1.71], "O61": [2.42, 10.65, 7.45], "O62": [4.5, 2.76, 3.91], "O65": [3.75, 6.18, 2.33], "O66": [6.37, 9.64, 9.76], "O68": [7.44, 2.88, 3.23], "Zr73": [6.42, 6.38, 2.1], "Zr75": [7.58, 9.07, 0.35], "Zr77": [3.16, 6.92, 7.12], "Zr80": [0.09, 10.77, 0.56], "Zr84": [6.11, 3.29, 4.84], "Zr88": [4.25, 3.99, 2.43], "Zr93": [3.98, 6.9, 4.28], "Zr96": [2.51, 7.62, 1.38], "Zr99": [1.27, 4.0, 4.83], "Zr100": [1.2, 4.7, 1.34], "Zr103": [9.03, 4.12, 3.67], "Zr105": [2.31, 1.04, 5.8], "Ru109": [1.0, 6.09, 9.48]}}, {"charge": "+3", "unpaired_electrons": 1, "carriers": "on or beside the defect", "lowest_of_the_charges_tried_at_fermi_levels": "above 1.68 eV and below 2.16 eV", "formation_energy_in_r2scan_ev": -3.31, "correction_included_in_hse06_ev": 1.49, "bonds_of_the_added_Ru": "O at 2.00, O at 2.00, O at 2.05, O at 2.08, O at 2.14, O at 2.14 Å", "atoms_with_most_spin": [{"atom": "Ru109", "spin": 0.79}, {"atom": "O9", "spin": 0.11, "from_the_added_atom_angstrom": 2.0, "bonds": "Ru at 2.00, Zr at 2.16, Zr at 2.26, Zr at 2.64 Å"}], "other_minima": [{"uncorrected_energy_over_this_in_hse06_ev": 0.62, "unpaired_electrons": 3}], "unpaired_electrons_tried_in_either_method": [1, 3, 5], "starts": {"HSE06": 3, "r²SCAN": 16}, "largest_force_ev_per_angstrom": 0.043, "relaxed_positions_of_atoms_that_moved_over_0.15_angstrom": {"O9": [10.12, 6.15, 0.38], "O24": [0.86, 4.1, 10.15], "O26": [2.35, 5.86, 0.1], "O38": [1.62, 7.83, 8.48], "Zr100": [0.74, 5.06, 1.28], "Ru109": [1.01, 6.09, 9.57]}}, {"charge": "+2", "unpaired_electrons": 0, "carriers": "on or beside the defect", "lowest_of_the_charges_tried_at_fermi_levels": "above 2.16 eV and below 3.58 eV", "formation_energy_in_r2scan_ev": -1.89, "correction_included_in_hse06_ev": 0.85, "bonds_of_the_added_Ru": "O at 2.04, O at 2.08, O at 2.11, O at 2.17, O at 2.19, O at 2.25 Å", "other_minima": [{"uncorrected_energy_over_this_in_hse06_ev": 0.62, "unpaired_electrons": 2}], "unpaired_electrons_tried_in_either_method": [0, 2, 4], "starts": {"HSE06": 3, "r²SCAN": 15}, "largest_force_ev_per_angstrom": 0.021, "relaxed_positions_of_atoms_that_moved_over_0.15_angstrom": {"O9": [10.05, 6.22, 0.57], "O24": [0.83, 4.07, 10.17], "O26": [2.37, 5.83, 0.15], "O38": [1.65, 7.9, 8.41], "Zr100": [0.7, 5.09, 1.25], "Ru109": [1.01, 6.09, 9.59]}}, {"charge": "+1", "unpaired_electrons": 1, "carriers": "on or beside the defect", "lowest_of_the_charges_tried_at_fermi_levels": "above 3.58 eV and below 3.93 eV", "formation_energy_in_r2scan_ev": 0.88, "correction_included_in_hse06_ev": 0.35, "bonds_of_the_added_Ru": "O at 2.10, O at 2.10, O at 2.18, O at 2.21, O at 2.43 Å", "atoms_with_most_spin": [{"atom": "Ru109", "spin": 0.84}], "other_minima": [{"uncorrected_energy_over_this_in_hse06_ev": 0.67, "unpaired_electrons": 3}], "unpaired_electrons_tried_in_either_method": [1, 3, 5], "starts": {"HSE06": 2, "r²SCAN": 15}, "largest_force_ev_per_angstrom": 0.027, "relaxed_positions_of_atoms_that_moved_over_0.15_angstrom": {"O26": [2.38, 5.81, 0.18], "Zr100": [0.68, 5.07, 1.23], "Ru109": [0.95, 6.15, 9.68]}}, {"charge": "0", "unpaired_electrons": 0, "carriers": "on or beside the defect", "lowest_of_the_charges_tried_at_fermi_levels": "above 3.93 eV", "formation_energy_in_r2scan_ev": 3.94, "bonds_of_the_added_Ru": "O at 2.06, O at 2.07, O at 2.07, O at 2.09 Å", "other_minima": [{"uncorrected_energy_over_this_in_hse06_ev": 0.23, "unpaired_electrons": 0}, {"uncorrected_energy_over_this_in_hse06_ev": 0.51, "unpaired_electrons": 2}], "unpaired_electrons_tried_in_either_method": [0, 2, 4], "starts": {"HSE06": 3, "r²SCAN": 17}, "largest_force_ev_per_angstrom": 0.038, "relaxed_positions_of_atoms_that_moved_over_0.15_angstrom": {"O3": [10.08, 6.24, 8.46], "O21": [1.97, 5.17, 8.23], "O24": [1.27, 3.75, 10.34], "O26": [2.73, 5.61, 0.53], "O31": [3.43, 2.97, 0.62], "Ru109": [0.45, 5.49, 9.59]}}]}